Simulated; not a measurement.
{"formula": "CsWOBr4", "space_group": "C2", "property": "relaxed structure and formation energy", "method": {"name": "r²SCAN+U+rVV10 (U = 3 eV on W)", "program": "dft", "known_error": "On oxides and halides with a U in our tests, it missed measured formation enthalpies by 0.03 eV per atom and volumes by 2% on average. Its competing phases and elements may have used any of our builds. Put on one zero, their energies agreed within 0.13 meV per atom in nine of ten, but about one magnetic run in fifty ended in another state."}, "notes": ["The values with spin–orbit coupling rest on a further run, with no atom moved and the spins started along c. All the others leave it out.", "The hull is built from a list of measured and predicted phases of these elements, in the same method. Most of those were relaxed by a learned potential and then loosely by DFT, which in a few left the potential's cell as it was.", "The energies of the metals with a U, and of O₂, F₂ and Cl₂, each have a shift that is fitted to measured formation enthalpies.", "A label such as Br1 counts that element's sites, in the structure's order.", "The formation energy is relative to bcc Cs, W's fitted energy, O₂'s fitted energy and solid Br₂.", "Our list of phases has no other structure of this formula, so none was compared.", "Its gap is called direct or indirect in the zone of the magnetic cell, which is twice as large as the crystal's primitive cell and folds its bands.", "The formation energy isn't corrected for spin–orbit coupling.", "The magnetic orders were compared without spin–orbit coupling, which is strong on W, and can change which is lowest.", "r²SCAN+U+rVV10 can choose the wrong magnetic order, or give one to a crystal that really has none.", "A U can give moments to a compound with one d electron that really has none, as it does the metal SrVO₃, and VO₂, whose ions really pair."], "caution": "Some of these results are doubtful; see the notes after them.", "structure": {"cell": {"a": 13.082, "b": 3.942, "c": 8.457, "beta": 110.6}, "sites": [["Cs", "2a", 0, 0, 0], ["W", "2b", 0, 0.5757, 0.5], ["O", "2b", 0, 0.0185, 0.5], ["Br", "4c", 0.1386, 0.496, 0.3592], ["Br", "4c", 0.1522, 0.5035, 0.7858]], "relaxed_in": "r²SCAN+U+rVV10 (U = 3 eV on W)", "before_relaxation": {"source": "a calculated one, made by putting other elements into a structure from the Materials Project or the Crystallography Open Database and relaxing it with the learned potential PET-OMat", "space_group": "C2", "cell": {"a": 14.496, "b": 3.901, "c": 8.71, "beta": 108.2}, "sites": [["Cs", "2a", 0, 0, 0], ["W", "2b", 0, 0.5129, 0.5], ["O", "2b", 0, 0.0035, 0.5], ["Br", "4c", 0.1304, 0.4985, 0.3581], ["Br", "4c", 0.1357, 0.5011, 0.7744]]}}, "values": {"formation_energy_eV_per_atom": -1.341, "energy_above_hull_meV_per_atom": 34, "band_gap_eV": 1.67, "gap_is_direct": true, "least_direct_gap_eV": 1.67, "density_g_per_cm3": 5.31, "volume_Å3_per_atom": 29.16, "magnetic_order": "antiferromagnetic", "kind_of_order_is_decided_in_this_method": false, "net_moment_μB_per_formula_unit": 0.0, "band_gap_with_spin_orbit_eV": 1.63, "dimensions_of_bonding": 3, "is_polar": true, "nearest_neighbours_Å": {"W–O": 1.75, "W–Br": 2.51, "Cs–Br": 3.53}, "neighbours": {"Cs": "10 Br (8 at 3.53 to 3.70 and 2 at 4.26 Å) and 2 Cs at 3.94 Å", "W": "2 O at 1.75 and 2.20 Å (180° apart) and 4 Br (2 at 2.51 and 2 at 2.55 Å) [WO₂Br₄ octahedron, uneven bonds, angles 83 to 97°]", "O": "2 W at 1.75 and 2.20 Å (180° apart)", "Br1": "1 W at 2.51 Å and 2 Cs at 3.53 and 3.55 Å", "Br2": "1 W at 2.55 Å and 3 Cs (1 at 3.69, 1 at 3.70 and 1 at 4.26 Å)"}, "shortest_distances_of_other_pairs_Å": {"W–W": 3.94, "Cs–O": 4.23}, "lowest_mixture_of_other_formulas": [{"formula": "Cs2WBr6", "space_group": "Fm-3m", "share_of_atoms": 0.643, "formation_energy_eV_per_atom": -1.351, "structure_is_from": "the Materials Project"}, {"formula": "WO2Br2", "space_group": "C2/c", "share_of_atoms": 0.357, "formation_energy_eV_per_atom": -1.418, "structure_is_by_analogy": true}], "energy_above_that_mixture_meV_per_atom": 34}, "notes_on_the_results": {"notes": ["DFT reaches this structure both by itself and after a learned potential has taken the relaxation's first steps. No distortion of lower symmetry was looked for, except any that an order of spins or orbitals brings, so the crystal may be unstable against one.", "Through its 2 O and 4 Br, W shares corners with 2 W (W–O–W 180°). That count leaves out Cs.", "The crystal's strongest bonds, judged by their lengths, formed layers before its relaxation, and now form a three-dimensional network. A bond that joins them, Cs–Br, has shortened from 5.03 to 4.26 Å.", "The magnetic order is undecided, since the lowest states are too close to rank with confidence.", "The gap depends on the order: in r²SCAN+U+rVV10 and on the same k-points, another state, with a net moment of 1.0 μB per formula unit, has a gap that is 0.16 eV narrower.", "Occupations of the d shells' natural orbitals, out of 1 for each spin, with U = 3 eV on W: W, majority 0.99, 0.44, 0.40, 0.36, 0.34 and minority 0.43, 0.37, 0.30, 0.28, 0.18.", "The electrons with a U may settle in several states, and this is the lowest that a search found in this cell.", "The gap in r²SCAN+U+rVV10 may be too narrow, but a U on Mo or W can also open a gap in a crystal that is really a metal."]}, "run_times": {"relaxation_and_ground_state": ["r²SCAN+U+rVV10 single point, 11 runs: from 8 s (7 atoms, 60 k-points, spin-polarised, light settings) to 28 s (7 atoms, 36 k-points, spin-polarised) on 4 vCPUs, summing to 2.7 min.", "r²SCAN+U+rVV10 single point, 12 runs (spin-polarised, light settings): from 6 s (14 atoms, 30 k-points) to 18 s (7 atoms, 144 k-points) on 16 vCPUs, summing to 1.9 min.", "r²SCAN+U+rVV10 search for the lowest filling of the orbitals, 3 runs (spin-polarised, light settings): from 19 s (14 atoms, 12 k-points) to 95 s (7 atoms, 15 k-points) on 4 vCPUs, summing to 3.0 min.", "r²SCAN+U+rVV10 relaxation, 7 runs (spin-polarised): from 6 s (7 atoms, 36 k-points, 2 steps) to 37 s (7 atoms, 200 k-points, 2 steps) on 16 vCPUs, summing to 1.8 min.", "r²SCAN+U+rVV10 single point with band energies, 4 runs (14 atoms, spin-polarised): from 9 s (25 k-points, bands at 11 k-points) to 53 s (120 k-points, bands at 60 k-points) on 16 vCPUs, summing to 96 s.", "r²SCAN+U+rVV10+SOC single point with band energies (14 atoms, 25 k-points, bands at 11 k-points): 24 s on 16 vCPUs (AMD EPYC).", "Together these used 1.9 vCPU-hours."]}}